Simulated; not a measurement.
{"formula": "Zr4SiN2", "space_group": "Cmcm", "property": "Raman spectrum", "method": {"name": "harmonic modes at Γ, from force constants by perturbation theory in r²SCAN", "program": "The DFT code, with our own scripts for the modes and their symmetries", "known_error": "In our tests on 8 metals, half of 23 measured Raman lines were met within 2.1%, but three were 13 to 15% off."}, "notes": ["Only a few kinds of bond are examined in naming a mode's motion, so it may also stretch others.", "The lines' areas aren't calculated.", "The k-points can move a metal's low modes far: in our tests a denser mesh raised one by half in one metal, and made a large imaginary one real in another."], "caution": "Some of these results are doubtful; see the notes after them.", "values": {"lines_allowed_by_symmetry": 18, "strongest_line_cm-1": null, "strongest_line_percent_of_area": null, "strongest_line_efficiency_1e-9_per_cm_per_sr": null, "total_efficiency_1e-9_per_cm_per_sr": null, "lines": [{"frequency_cm-1": 106, "symmetry": "Ag", "kinetic_energy_and_motion": "Zr 87%"}, {"frequency_cm-1": 120, "symmetry": "B1g", "kinetic_energy_and_motion": "Zr 88%"}, {"frequency_cm-1": 154, "symmetry": "B3g", "kinetic_energy_and_motion": "Zr 98%"}, {"frequency_cm-1": 180, "symmetry": "B2g", "kinetic_energy_and_motion": "Zr 99%"}, {"frequency_cm-1": 187, "symmetry": "B3g", "kinetic_energy_and_motion": "Zr 88%"}, {"frequency_cm-1": 209, "symmetry": "B3g", "kinetic_energy_and_motion": "Zr 75%, Si 19%"}, {"frequency_cm-1": 211, "symmetry": "Ag", "kinetic_energy_and_motion": "Zr 95%"}, {"frequency_cm-1": 226, "symmetry": "B1g", "kinetic_energy_and_motion": "Zr 100%"}, {"frequency_cm-1": 227, "symmetry": "Ag", "kinetic_energy_and_motion": "Zr 87%"}, {"frequency_cm-1": 283, "symmetry": "B3g", "kinetic_energy_and_motion": "Si 68%, Zr 29%"}, {"frequency_cm-1": 346, "symmetry": "Ag", "kinetic_energy_and_motion": "Si 72%, Zr 27%"}, {"frequency_cm-1": 366, "symmetry": "B1g", "kinetic_energy_and_motion": "Si 89%"}, {"frequency_cm-1": 434, "symmetry": "B3g", "kinetic_energy_and_motion": "N 97%; stretches Zr–N"}, {"frequency_cm-1": 443, "symmetry": "B2g", "kinetic_energy_and_motion": "N 99%; stretches Zr–N"}, {"frequency_cm-1": 445, "symmetry": "B1g", "kinetic_energy_and_motion": "N 98%; stretches Zr–N"}, {"frequency_cm-1": 449, "symmetry": "Ag", "kinetic_energy_and_motion": "N 96%; stretches Zr–N"}, {"frequency_cm-1": 495, "symmetry": "B3g", "kinetic_energy_and_motion": "N 92%; stretches Zr–N"}, {"frequency_cm-1": 515, "symmetry": "Ag", "kinetic_energy_and_motion": "N 97%; stretches Zr–N"}], "optical_modes_by_where_symmetry_allows_them": {"Raman": "6Ag + 4B1g + 2B2g + 6B3g", "infrared": "7B1u + 7B2u + 4B3u", "neither Raman nor infrared": "3Au"}}, "structure": {"cell": {"a": 3.429, "b": 10.951, "c": 11.455}, "sites": [["Zr", "4a", 0, 0, 0], ["Zr", "4c", 0, 0.425, 0.25], ["Zr", "8f", 0, 0.2677, 0.6082], ["Si", "4c", 0, 0.1073, 0.25], ["N", "8f", 0, 0.3659, 0.0623]], "relaxed_in": "r²SCAN", "starting_structure": "a calculated one from the Alexandria database"}, "ground_state": {"method": "r²SCAN", "program": "dft", "energy_above_hull_meV_per_atom": 67, "magnetic_order": "none"}, "notes_on_the_results": {"notes": ["In r²SCAN the crystal has no gap, so any laser would be in resonance.", "A separate calculation of its harmonic spectrum, by frozen waves, found no imaginary mode at its own wavevectors."]}, "run_times": {"this_property": ["r²SCAN DFPT Γ-point phonons with their ground state (14 atoms, 450 k-points): 29 min on 16 vCPUs (Intel Xeon)."]}}